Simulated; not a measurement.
{"formula": "YTiO3", "space_group": "Pnma", "property": "the optical frequencies, with the atoms that move in each", "method": {"name": "lattice dynamics at Γ, starting from the crystal as relaxed in HSE06", "program": "our DFT code", "run_in": "HSE06", "as_run": ["Our DFT code calculated the vibrations at Γ by perturbation theory in HSE06, for the relaxed crystal, in its magnetic order. The force constants come from a coarser k-mesh than usual, on which soft polar vibrations come out too soft."], "in_general": "The harmonic frequencies at the zone centre of the primitive cell are calculated in the ground state's own method and magnetic order, for a metal or an insulator. They leave out the longitudinal shift, anharmonicity and the rest of the zone, so they can't show that a crystal is stable. Against 15 or more crystals' measurements, r²SCAN's and HSE06's highest frequency was typically 2 or 3% off, more if soft. Our DFT code gives the force constants, or VASP the forces on displaced atoms, from which our own scripts take them. The scripts impose the crystal's symmetry and the acoustic sum rule, and find the modes."}, "notes": ["Our DFT code calculated the vibrations at Γ by perturbation theory in HSE06, for the relaxed crystal, in its magnetic order. The force constants come from a coarser k-mesh than usual, on which soft polar vibrations come out too soft."], "structure": {"cell": {"a": 5.699, "b": 7.591, "c": 5.317}, "sites": [["Y", "4c", 0.0745, 0.25, 0.4766], ["Ti", "4a", 0, 0, 0], ["O", "4c", 0.4562, 0.25, 0.6237], ["O", "8d", 0.1898, 0.5585, 0.6913]], "relaxed_in": "HSE06", "starting_structure": "a measured one from the Crystallography Open Database"}, "values": {"lowest_optical_vibration_at_Γ_in_cm⁻¹": 109, "highest_vibration_at_Γ_without_the_longitudinal_shift_in_cm⁻¹": 675}, "notes_on_the_results": {"notes": ["Optical vibrations at Γ in cm⁻¹, each with the element that has the largest share of its kinetic energy: 109 (76% Y), 135 (73% Y), 140 (92% Y), 144 (90% Y), 146 (93% Y), 149 (74% Y), 152 (82% Y), 159 (54% O), 162 (87% Y), 178 (44% O), 203 (73% Ti), 203 (44% Y), 217 (96% Y), 229 (91% Ti), 231 (95% O), 234 (46% Y), 269 (57% Ti), 269 (88% O), 272 (98% O), 276 (60% O), 294 (96% O), 304 (96% O), 308 (75% Ti), 310 (83% O), 311 (97% O), 321 (61% Ti), 322 (93% O), 333 (61% O), 345 (91% Ti), 347 (92% O), 348 (77% O), 354 (63% Ti), 359 (45% O), 374 (51% Ti), 378 (76% O), 380 (51% O), 416 (98% O), 421 (49% O), 425 (51% Ti), 446 (98% O), 446 (100% O), 457 (66% O), 480 (90% O), 483 (99% O), 486 (95% O), 491 (90% O), 511 (98% O), 512 (94% O), 515 (99% O), 521 (92% O), 524 (96% O), 526 (100% O), 541 (88% O), 560 (75% O), 645 (100% O), 654 (96% O), 675 (100% O). In a polar crystal these are the transverse frequencies.", "Each element's frequency in cm⁻¹, if one of its atoms moved in every primitive cell, all in step, with the other atoms held, as a root mean square over sites and directions: Y 191, Ti 323 and O 426. The root mean square of all the frequencies at Γ, with the three acoustic ones as zero, is 370 cm⁻¹."]}, "run_times": {"this_calculation": ["Our DFT code, HSE06 DFPT Γ-point phonons with their ground state (20 atoms, 24 k-points, spin-polarised): 51 min on 32 vCPUs (Intel Xeon)."]}}